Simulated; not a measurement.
{"formula": "Na2ZnPo2", "space_group": "Ibam", "property": "refractive index and optical absorption", "method": {"name": "r²SCAN+rVV10 by independent particles, moved to HSE06's gap, without excitons, local fields, phonons or spin–orbit coupling", "program": "dft", "known_error": "In our test on PbTe, whose gap spin–orbit coupling nearly closes, this method falsely made it a solar cell of 28% efficiency."}, "notes": ["The onsets share the error of HSE06's gap. We have no test against measurement on compounds of Po or At, and in our tests on 56 of Tl, Pb or Bi, HSE06 without spin–orbit coupling missed the measured gap by 0.5 eV on average, and was usually too wide.", "The remaining notes are on the crystal's structure and ground state.", "Nearly all the compounds of Po from which the hull is built are copies of like elements' compounds, so a missing competing phase is likelier than usual.", "Without spin–orbit coupling, the gap in r²SCAN+rVV10 of a compound of Pb, Bi or Po can be far wider than the real one, as it is in PbTe and Bi₂Te₃.", "With spin–orbit coupling a gap in r²SCAN+rVV10 is usually too narrow, so it needn't be nearer the real one than the gap without."], "caution": "Some of these results are doubtful; see the notes after them.", "structure": {"cell": {"a": 6.992, "b": 12.949, "c": 6.672}, "sites": [["Na", "8j", 0.1789, 0.3718, 0], ["Zn", "4a", 0, 0, 0.25], ["Po", "8j", 0.2165, 0.1239, 0]], "relaxed_in": "r²SCAN+rVV10", "starting_structure": "a calculated one, made by putting other elements into a structure from the Materials Project or the Crystallography Open Database, with its cell estimated from like compounds, by learned potentials and a fit to DFT's volumes"}, "values": {"refractive_index_at_long_wavelengths": 2.73, "electronic_permittivity": 7.44, "refractive_index_at_589_nm": 3.21, "refractive_index_at_589_nm_by_polarisation": {"along a": 3.12, "along b": 3.2, "along c": 3.3}, "birefringence_at_long_wavelengths": 0.132, "birefringence_at_589_nm": 0.181, "abbe_number": null, "onset_of_direct_absorption_at_1_per_μm_eV": 1.64, "onset_above_band_gap_eV": 0.05, "onset_of_direct_absorption_at_10_per_μm_eV": 2.37, "direct_absorption_at_589_nm_per_μm": 4.2, "efficiency_of_an_ideal_solar_cell_0.5_μm_thick_by_direct_absorption_percent": 28.3}, "ground_state": {"method": "r²SCAN+rVV10", "program": "dft", "energy_above_hull_meV_per_atom": 0, "magnetic_order": "none"}, "notes_on_the_results": {"notes": ["Spin–orbit coupling takes much of HSE06's gap, so this spectrum, which lacks it, may be far from the real one.", "Every transition is moved up by 0.14 eV, which makes the least direct gap 1.58 eV, as in HSE06. That is also its band gap.", "The transition across r²SCAN+rVV10's least direct gap, at Γ, is allowed: its Kane energy 2|p|²/m is 7.92 eV, as a mean over polarisations (12 along a, 0.00 along b and 12 along c). That is summed over the 2 transitions within about 0.03 eV of the lowest. Another strong transition lies only 0.04 eV higher, and isn't counted.", "The polarisations' onsets lie close together: their spread, from where one reaches 1 per μm to where all do, is 0.05 eV.", "Up to 9 eV, the mean ε₂, smoothed by 0.1 eV, has peaks of 10 at 3.4 eV and 11 at 4.8 eV.", "Light of 589 nm lies above the direct gap, so the index there is the real part of a complex one, which we haven't tested and which can change fast with the wavelength. The mean index rises by 0.2499 from 656 to 486 nm, for an Abbe number of 8.9, which doesn't count, since the crystal absorbs at or near those wavelengths.", "Sunlight (AM1.5G) offers 26.2 mA/cm² above the band gap of 1.58 eV, of which a film 500 nm thick on a mirror, with no reflection at its front, absorbs 24.0. With only the radiative loss of a perfect absorber with that gap, a film's efficiency would be 28.3%.", "Spin–orbit coupling, which is left out, narrows the least direct gap by 0.81 eV, and may move the onsets by as much. The absorption at 589 nm could then be much stronger. A solar cell's efficiency could be far from this one."]}, "run_times": {"this_property": ["HSE06 single point with band energies (10 atoms, 4×4×4 k-mesh, bands at 1 k-point): 32 s on 16 vCPUs (AMD EPYC).", "r²SCAN+rVV10 single point with independent-particle optics, 2 runs (10 atoms, 72 k-points): 72 s (1 k-point for the optics, 17 empty bands) and 19 min (54 empty bands, k·p interpolation between the k-points) on 4 vCPUs (Intel Xeon).", "Together these used 90 vCPU-minutes."]}}